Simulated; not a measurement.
{"material": "amorphous SiO₂/largely crystalline HfO₂ with an oxide layer of 75% U and 25% Te", "family": "dipole layers between amorphous silica and largely crystalline hafnia", "design": {"dopant": "Te", "codopant": "U", "share": 75}, "added_cations_1e14_per_cm2": {"Te": 1.81, "U": 5.44}, "method": "Learned potentials made this structure. NEP89 quenched the two films, and PET-MAD relaxed them, and then, with every mass set to 25 u, melted the middle of the stack at 5000 K, held it at 3200 K for 4.5 ps, cooled it to 1400 K in 9 ps and then to 100 K, and relaxed it. r²SCAN at 500 eV (PAW, Γ point, dipole correction) then relaxed it for up to 12 steps, towards 0.12 eV/Å. Atoms tagged 0 stayed where the potentials put them, and those tagged 2 moved as one body. The undoped stacks' and crystalline oxides' values were calculated beforehand in the DFT code, with the same PAW files. A threshold shift is the vacuum step of a blank, which is the same stack with a layer of HfO₂, less this stack's.", "check_against_measurements": "This method missed its check: for six elements, differences between mean shifts were 0.32 V off, where 0.25 was allowed and predicting no change gives 0.44. That supports a large change's direction, and not its size. The other quantities are unchecked. No measured shift was compared for Te. No measured shift was compared for U.", "limits": "There is no silicon channel, gate metal or fixed charge, and the layer was put at the interface by hand. The potentials have no explicit long-range electrostatics. PET-MAD's energies favour large dipoles more than r²SCAN's do, so it probably exaggerates differences between layers. The slab's free faces can set its gap. The melt's height is fixed by an assumed volume for each oxide, which the added thickness mostly repeats.", "note": "This is one small glass. Its step scatters from glass to glass by 0.6 to 1.2 V, depending on the layer, so only the mean of many is a prediction. A state's shares are as the DFT code divides it among the atoms, and another division would give other shares.", "zero_of_the_shifts": "The blank only adds HfO₂ to HfO₂, which should shift nothing, yet its vacuum step lies 0.26 ± 0.05 V from that of the stack with no layer, for an unknown cause. So the zero of these shifts is unsure by about that much, and those from the blank were mostly more negative than the measured ones.", "threshold_shift_of_all_cells_V": {"mean": -0.305, "standard_error": 0.071, "cells": 121, "mean_from_the_stack_with_no_layer": -0.029}, "r2SCAN": {"vacuum_step_hafnia_less_silica_eV": -0.878, "slab_gap_eV": 1.381, "highest_filled_state_shares": {"O": 0.79, "Si": 0.01, "Hf": 0.03, "U": 0.01, "Te": 0.17}, "lowest_empty_state_shares": {"O": 0.15, "Si": 0.0, "Hf": 0.01, "U": 0.84, "Te": 0.0}, "threshold_shift_V": -0.539, "largest_force_left_eV_per_angstrom": 0.093, "dopants": {"Te": {"effective_coordination_number": 3.49, "oxygen_bond_angstrom": 1.952, "share_of_its_oxygens_on_Si": 0.29, "share_of_its_oxygens_on_Hf": 0.57}, "U": {"effective_coordination_number": 4.66, "oxygen_bond_angstrom": 2.014, "share_of_its_oxygens_on_Si": 0.28, "share_of_its_oxygens_on_Hf": 0.45}}, "Si_O_Si_bridges": 38, "oxygens_on_one_Si": 20, "O_O_bonds": 0}, "structure_from_the_learned_potentials": {"cell_angstrom": [10.5, 10.5, 31.0], "elements": "O O O O O O Si O O O O O Si Si O O Si O O Si O O Si Si O O O Si O Si Si O O O O O Si O O O Si O O Si Si Si O Si Si Si Si Si O O Si Si O O O O O Si O O Si O O O O O O O Hf O Hf Hf O Hf Hf Hf O Hf O O O O O O O Hf Hf O Hf Hf O O O O Hf O O O Hf O O O O Hf O O O O O Hf O O O Hf Hf Hf O Hf O O O Hf Hf O O O O O O O O O O Hf Hf O O O Hf O O O O U O O Te Te U U O O O O O O O O O O O O O O O O U U O U", "tags": "110111010000111101000011111101010110011010100010111110011111100110000001211121212222122121212111212211212112111221112111122221221122122221211122111111111111111111111111111111", "positions_angstrom": [[6.524, 1.913, 11.592], [2.13, 9.917, 10.136], [5.738, 10.232, 6.483], [6.213, 6.008, 13.795], [3.855, 4.483, 15.874], [4.295, 0.758, 10.891], [6.43, 6.566, 7.712], [0.175, 4.316, 13.534], [1.25, 0.537, 7.596], [0.655, 1.933, 5.476], [3.642, 8.702, 6.921], [6.142, 5.999, 9.233], [3.557, 4.696, 11.717], [2.79, 6.826, 10.233], [10.064, 1.297, 9.263], [10.06, 3.788, 19.61], [0.728, 7.141, 8.112], [2.27, 1.92, 9.595], [9.621, 7.134, 5.566], [8.644, 1.46, 8.451], [10.139, 5.967, 7.87], [3.02, 0.403, 5.803], [7.715, 3.853, 15.992], [0.96, 9.922, 14.846], [2.886, 7.384, 17.324], [4.902, 1.159, 13.405], [6.832, 4.387, 11.006], [7.388, 6.836, 13.073], [0.461, 9.756, 5.371], [3.039, 0.326, 16.576], [0.999, 1.764, 8.633], [2.601, 5.222, 10.477], [2.16, 6.698, 7.46], [1.225, 7.254, 9.674], [4.14, 3.208, 11.703], [4.944, 6.432, 6.997], [1.363, 0.512, 5.98], [7.866, 2.493, 9.454], [1.813, 0.62, 15.532], [7.773, 0.113, 8.224], [3.196, 0.558, 9.744], [8.379, 9.39, 6.054], [8.865, 3.274, 11.942], [7.14, 9.61, 7.111], [4.124, 10.233, 6.861], [3.674, 7.267, 7.632], [1.518, 8.5, 15.374], [10.28, 2.947, 6.461], [9.077, 4.301, 13.216], [6.199, 5.833, 10.806], [3.018, 8.106, 15.895], [7.581, 2.979, 10.98], [2.794, 4.886, 13.123], [0.056, 8.493, 7.517], [9.87, 8.713, 6.064], [4.932, 1.809, 11.94], [6.991, 7.044, 11.49], [0.748, 6.989, 12.946], [1.877, 1.644, 22.008], [4.73, 5.786, 11.481], [0.61, 9.141, 19.783], [9.252, 5.818, 6.514], [8.962, 2.128, 6.999], [4.92, 8.882, 13.181], [9.933, 8.56, 18.675], [9.746, 4.379, 5.87], [3.961, 7.389, 9.227], [6.796, 8.162, 7.775], [7.65, 5.815, 6.919], [4.055, 0.388, 8.354], [0.745, 3.134, 7.776], [9.052, 4.337, 16.836], [5.294, 6.727, 24.099], [0.339, 6.326, 20.418], [7.249, 8.317, 21.344], [5.132, 5.892, 15.424], [5.293, 2.843, 25.572], [5.219, 5.564, 20.151], [3.543, 4.139, 25.202], [1.858, 0.47, 19.639], [1.794, 2.843, 25.575], [7.045, 9.39, 25.2], [0.044, 0.36, 23.814], [7.043, 2.889, 23.618], [3.898, 1.638, 16.892], [5.296, 8.095, 25.57], [5.293, 0.035, 25.624], [9.103, 9.831, 18.116], [3.542, 2.888, 23.618], [1.8, 6.602, 18.757], [3.544, 9.389, 25.2], [7.02, 4.587, 20.077], [7.041, 4.139, 25.202], [0.168, 2.931, 21.478], [5.321, 6.861, 21.973], [1.799, 4.104, 21.312], [3.544, 0.361, 23.811], [0.099, 1.215, 20.33], [8.792, 6.725, 24.1], [0.047, 8.14, 23.614], [8.664, 1.822, 21.852], [8.959, 4.316, 21.726], [0.044, 9.387, 25.201], [1.806, 7.576, 22.045], [3.545, 5.612, 23.813], [8.146, 3.764, 14.421], [5.434, 7.425, 16.666], [1.793, 6.725, 24.098], [8.706, 6.923, 21.982], [3.465, 6.788, 20.026], [7.621, 0.611, 13.999], [8.794, 8.094, 25.571], [8.793, 0.036, 25.629], [7.018, 3.174, 21.501], [4.266, 4.32, 18.943], [7.569, 8.31, 13.71], [0.045, 2.887, 23.62], [8.679, 0.684, 20.03], [10.386, 8.098, 21.484], [3.394, 3.036, 21.514], [1.666, 4.802, 18.156], [5.295, 1.476, 24.1], [3.545, 8.138, 23.616], [1.793, 5.285, 25.625], [5.293, 5.285, 25.627], [3.254, 3.496, 17.402], [1.794, 1.475, 24.102], [8.795, 2.844, 25.575], [0.209, 7.47, 17.835], [5.099, 4.162, 21.646], [8.79, 5.285, 25.628], [7.042, 5.611, 23.813], [7.986, 7.409, 17.244], [7.047, 8.14, 23.615], [1.793, 8.094, 25.569], [7.046, 0.363, 23.812], [1.795, 0.034, 25.628], [3.682, 8.098, 21.536], [0.043, 4.139, 25.204], [9.175, 1.77, 18.2], [6.54, 4.827, 16.367], [8.894, 7.916, 19.758], [8.796, 1.476, 24.103], [0.041, 5.611, 23.814], [1.152, 10.032, 13.243], [8.903, 9.611, 21.594], [2.325, 10.218, 17.908], [0.106, 3.182, 17.525], [3.254, 9.821, 20.596], [1.426, 3.44, 16.148], [1.41, 5.704, 14.146], [9.066, 5.439, 20.119], [6.188, 9.956, 13.783], [6.665, 8.461, 17.875], [9.808, 9.159, 11.251], [3.497, 7.038, 14.78], [3.636, 1.728, 19.91], [5.302, 1.626, 21.948], [9.907, 1.949, 15.744], [6.898, 1.801, 19.953], [1.629, 2.188, 18.43], [5.123, 9.701, 18.48], [2.804, 7.76, 11.564], [6.34, 7.27, 19.69], [8.693, 5.864, 12.999], [9.895, 9.893, 15.29], [7.288, 2.312, 16.374], [5.471, 9.398, 21.657], [7.116, 9.812, 19.842], [6.958, 9.976, 16.207], [1.017, 8.74, 11.602], [8.554, 0.707, 16.131], [3.86, 9.547, 15.905], [5.22, 0.384, 20.211]]}, "structure_after_r2SCAN": {"cell_angstrom": [10.5, 10.5, 31.0], "elements": "O O O O O O Si O O O O O Si Si O O Si O O Si O O Si Si O O O Si O Si Si O O O O O Si O O O Si O O Si Si Si O Si Si Si Si Si O O Si Si O O O O O Si O O Si O O O O O O O Hf O Hf Hf O Hf Hf Hf O Hf O O O O O O O Hf Hf O Hf Hf O O O O Hf O O O Hf O O O O Hf O O O O O Hf O O O Hf Hf Hf O Hf O O O Hf Hf O O O O O O O O O O Hf Hf O O O Hf O O O O U O O Te Te U U O O O O O O O O O O O O O O O O U U O U", "tags": "110111010000111101000011111101010110011010100010111110011111100110000001211121212222122121212111212211212112111221112111122221221122122221211122111111111111111111111111111111", "positions_angstrom": [[6.65, 1.991, 11.674], [2.251, 9.952, 10.279], [5.738, 10.232, 6.483], [6.393, 5.977, 13.854], [4.358, 4.363, 16.109], [4.417, 0.868, 10.844], [6.43, 6.566, 7.712], [0.383, 4.367, 13.479], [1.25, 0.537, 7.596], [0.655, 1.933, 5.476], [3.642, 8.702, 6.921], [6.142, 5.999, 9.233], [3.696, 4.707, 11.79], [2.81, 6.8, 10.234], [10.07, 1.279, 9.251], [10.481, 3.637, 19.842], [0.728, 7.141, 8.112], [2.276, 1.922, 9.59], [9.621, 7.134, 5.566], [8.644, 1.46, 8.451], [10.139, 5.967, 7.87], [3.02, 0.403, 5.803], [8.141, 3.869, 16.128], [1.229, 9.798, 15.068], [3.288, 7.332, 17.6], [5.055, 1.023, 13.397], [7.026, 4.447, 10.979], [7.517, 6.838, 13.089], [0.461, 9.756, 5.371], [3.333, 0.226, 16.78], [0.999, 1.764, 8.633], [2.712, 5.204, 10.544], [2.16, 6.698, 7.46], [1.243, 7.247, 9.691], [4.247, 3.208, 11.859], [4.944, 6.432, 6.997], [1.363, 0.512, 5.98], [7.917, 2.499, 9.478], [2.068, 0.498, 15.77], [7.773, 0.113, 8.224], [3.261, 0.609, 9.771], [8.379, 9.39, 6.054], [8.998, 3.29, 11.98], [7.14, 9.61, 7.111], [4.124, 10.233, 6.861], [3.674, 7.267, 7.632], [1.802, 8.397, 15.648], [10.28, 2.947, 6.461], [9.262, 4.329, 13.231], [6.313, 5.851, 10.807], [3.313, 8.005, 16.142], [7.707, 3.011, 11.013], [2.951, 4.983, 13.195], [0.056, 8.493, 7.517], [9.87, 8.713, 6.064], [5.069, 1.8, 11.992], [7.109, 7.054, 11.508], [0.898, 7.064, 13.131], [2.271, 1.465, 22.25], [4.876, 5.767, 11.53], [0.968, 9.023, 20.037], [9.252, 5.818, 6.514], [8.962, 2.128, 6.999], [5.055, 8.79, 13.468], [10.305, 8.416, 18.925], [9.746, 4.379, 5.87], [3.961, 7.389, 9.227], [6.796, 8.162, 7.775], [7.65, 5.815, 6.919], [4.055, 0.388, 8.354], [0.745, 3.134, 7.776], [9.516, 4.247, 16.963], [5.695, 6.56, 24.363], [0.729, 6.167, 20.657], [7.603, 8.102, 21.612], [5.505, 5.849, 15.6], [5.694, 2.676, 25.836], [5.625, 5.391, 20.393], [3.944, 3.972, 25.466], [2.253, 0.345, 19.867], [2.195, 2.677, 25.838], [7.446, 9.224, 25.464], [0.445, 0.194, 24.078], [7.444, 2.723, 23.882], [4.23, 1.519, 17.029], [5.697, 7.929, 25.834], [5.694, -0.131, 25.888], [9.429, 9.666, 18.366], [3.942, 2.722, 23.881], [2.211, 6.473, 19.004], [3.944, 9.223, 25.464], [7.43, 4.42, 20.34], [7.442, 3.973, 25.466], [0.575, 2.784, 21.734], [5.751, 6.717, 22.214], [2.208, 3.944, 21.606], [3.944, 0.195, 24.074], [0.491, 1.098, 20.537], [9.192, 6.559, 24.364], [0.448, 7.973, 23.878], [9.09, 1.665, 22.128], [9.373, 4.176, 21.957], [0.445, 9.22, 25.465], [2.196, 7.438, 22.287], [3.946, 5.445, 24.077], [8.493, 3.794, 14.537], [5.879, 7.424, 16.839], [2.194, 6.559, 24.362], [9.102, 6.775, 22.247], [3.865, 6.61, 20.294], [7.693, 0.555, 14.291], [9.195, 7.928, 25.835], [9.194, -0.13, 25.893], [7.434, 3.011, 21.76], [4.715, 4.166, 19.152], [7.681, 8.31, 13.751], [0.445, 2.72, 23.884], [9.097, 0.473, 20.356], [10.774, 7.932, 21.74], [3.793, 2.864, 21.795], [2.115, 4.698, 18.346], [5.696, 1.31, 24.363], [3.946, 7.972, 23.879], [2.194, 5.118, 25.889], [5.694, 5.119, 25.891], [3.68, 3.392, 17.606], [2.194, 1.309, 24.366], [9.196, 2.678, 25.839], [0.601, 7.328, 18.102], [5.494, 3.996, 21.893], [9.191, 5.118, 25.892], [7.443, 5.445, 24.076], [8.41, 7.295, 17.464], [7.448, 7.973, 23.878], [2.194, 7.927, 25.833], [7.447, 0.197, 24.076], [2.195, -0.132, 25.891], [4.069, 7.936, 21.793], [0.443, 3.973, 25.468], [9.583, 1.624, 18.338], [7.043, 4.935, 16.496], [9.272, 7.766, 20.014], [9.196, 1.31, 24.367], [0.442, 5.445, 24.078], [1.452, 9.888, 13.46], [9.285, 9.46, 21.855], [2.668, 10.102, 18.127], [0.51, 3.012, 17.688], [3.658, 9.633, 20.788], [1.835, 3.321, 16.345], [1.549, 5.7, 14.226], [9.487, 5.248, 20.319], [6.247, 9.88, 14.173], [7.107, 8.342, 18.128], [9.988, 9.333, 11.451], [3.8, 6.925, 15.061], [4.028, 1.568, 20.167], [5.7, 1.459, 22.194], [10.178, 1.866, 15.831], [7.352, 1.617, 20.232], [2.048, 2.074, 18.639], [5.513, 9.679, 18.73], [2.873, 7.703, 11.583], [6.731, 7.102, 19.903], [8.844, 5.882, 12.995], [10.146, 9.8, 15.442], [7.636, 2.347, 16.511], [5.843, 9.246, 21.95], [7.476, 9.625, 20.134], [7.266, 9.924, 16.517], [1.155, 8.768, 11.732], [8.839, 0.664, 16.319], [4.157, 9.46, 16.078], [5.62, 0.212, 20.473]]}, "run_times": ["melt and quench of 2 cells with the learned potential PET-MAD, 64 runs (174 atoms): 2,227 to 6,177 s each on 4 vCPUs (AMD EPYC, Intel Xeon).", "r²SCAN relaxation, 127 runs (174 atoms): 573 to 6,241 s each on 16 vCPUs (AMD EPYC, Intel Xeon).", "HSE06 single point, 4 runs (174 atoms): 844 to 1,177 s each on 16 vCPUs (AMD EPYC)."]}